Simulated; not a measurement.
{"formula": "Mg2HgZnSe4", "space_group": "I-42m", "property": "refractive index and optical absorption", "method": {"name": "r²SCAN+rVV10 by independent particles, moved to HSE06's gap, without excitons, local fields, phonons or spin–orbit coupling", "program": "dft", "known_error": "In our tests on 54 crystals with direct gaps over 1.2 eV, it missed the refractive index measured below the gap by 3% on average, while Abbe numbers were about a quarter too high, and absorption near the edge was often only half the measured."}, "notes": ["The onsets share the error of HSE06's gap. In our tests on 150 semiconductors to which it gave 1 to 4 eV, HSE06 missed the measured gap by 0.3 eV on average, and was up to about 1 eV too narrow in ionic ones.", "The remaining notes are on the crystal's structure and ground state.", "The gap in r²SCAN+rVV10 is typically 20 to 30% too narrow, by our tests.", "With spin–orbit coupling a gap in r²SCAN+rVV10 is usually too narrow, so it needn't be nearer the real one than the gap without."], "caution": "Some of these results are doubtful; see the notes after them.", "values": {"refractive_index_at_long_wavelengths": 2.41, "electronic_permittivity": 5.79, "refractive_index_at_589_nm": 2.69, "refractive_index_at_589_nm_by_polarisation": {"across c": 2.73, "along c": 2.62}, "birefringence_at_long_wavelengths": 0.05, "birefringence_at_589_nm": 0.115, "abbe_number": null, "onset_of_direct_absorption_at_1_per_μm_eV": 2.16, "onset_above_band_gap_eV": 0.03, "onset_of_direct_absorption_at_10_per_μm_eV": 3.26, "direct_absorption_at_589_nm_per_μm": 0, "efficiency_of_an_ideal_solar_cell_0.5_μm_thick_by_direct_absorption_percent": 18.8}, "structure": {"cell": {"a": 5.935, "c": 11.688}, "sites": [["Mg", "4d", 0, 0.5, 0.25], ["Hg", "2a", 0, 0, 0], ["Zn", "2b", 0, 0, 0.5], ["Se", "8i", 0.2338, 0.2338, 0.3746]], "relaxed_in": "r²SCAN+rVV10", "starting_structure": "a calculated one from the Alexandria database"}, "ground_state": {"method": "r²SCAN+rVV10", "program": "dft", "energy_above_hull_meV_per_atom": 29, "magnetic_order": "none"}, "notes_on_the_results": {"notes": ["Every transition is moved up by 0.52 eV, which makes the least direct gap 2.13 eV, as in HSE06. That is also its band gap.", "The transition across r²SCAN+rVV10's least direct gap, at Γ, is allowed: its Kane energy 2|p|²/m is 6.6 eV, as a mean over polarisations (9.9 across c and 0.00 along c). That is summed over the 2 transitions within about 0.03 eV of the lowest. Another strong transition lies only 0.05 eV higher, and isn't counted.", "The polarisations' onsets lie close together: their spread, from where one reaches 1 per μm to where all do, is 0.06 eV.", "Up to 9 eV, the mean ε₂, smoothed, has peaks of 7.6 at 3.8 eV, 9.5 at 6.6 eV and 8.0 at 8.2 eV.", "The mean index rises by 0.1614 from 656 to 486 nm, for an Abbe number of 10.5, which doesn't count, since the crystal absorbs at or near those wavelengths.", "Sunlight (AM1.5G) offers 11.8 mA/cm² above the band gap of 2.13 eV, of which a film 500 nm thick on a mirror, with no reflection at its front, absorbs 11.1. With only the radiative loss of a perfect absorber with that gap, a film's efficiency would be 18.8%.", "Spin–orbit coupling, which is left out, narrows the least direct gap by 0.13 eV, and may move the onsets by as much. The absorption at 589 nm could then be much stronger."]}, "run_times": {"this_property": ["HSE06 single point (8 atoms, 75 k-points): 80 s on 16 vCPUs (Intel Xeon).", "r²SCAN+rVV10 single point with independent-particle optics, 2 runs (8 atoms, 75 k-points): 15 s (1 k-point for the optics, 15 empty bands) and 63 s (38 empty bands) on 4 vCPUs (AMD EPYC).", "Together these used 27 vCPU-minutes."]}}